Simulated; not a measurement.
{"formula": "Mg6CuSi", "space_group": "Amm2", "property": "relaxed structure and formation energy", "method": {"name": "r²SCAN", "program": "dft", "known_error": "On alloys and other crystals with few anions or none in our tests, it missed measured formation enthalpies by 0.05 eV per atom and volumes by 1.5% on average. Its competing phases and elements may have used any of our builds. Put on one zero, their energies agreed within 0.13 meV per atom in nine of ten, but about one magnetic run in fifty ended in another state."}, "notes": ["A learned potential took the relaxation's first steps, and DFT finished it. No distortion of lower symmetry was looked for, except any that an order of spins or orbitals brings, so the crystal may be unstable against one.", "The hull is built from a list of measured and predicted phases of these elements, in the same method. Most of those were relaxed by a learned potential and then loosely by DFT, which in a few left the potential's cell as it was.", "In our tests the cohesive energies of 22 transition metals missed by 0.4 eV per atom on average, and a compound carries its elements' errors in proportion.", "The states at the Fermi level are averaged over about 0.1 eV.", "A label such as Mg1 counts that element's sites, in the structure's order.", "The formation energy is relative to hcp Mg, fcc Cu and diamond Si."], "structure": {"cell": {"a": 4.234, "b": 7.757, "c": 9.508}, "sites": [["Mg", "2a", 0, 0, 0], ["Mg", "2b", 0.5, 0, 0.2271], ["Mg", "4d", 0, 0.2081, 0.7303], ["Mg", "4e", 0.5, 0.1999, 0.4927], ["Cu", "2a", 0, 0, 0.4096], ["Si", "2b", 0.5, 0, 0.8036]], "relaxed_in": "r²SCAN", "before_relaxation": {"source": "a calculated one from the Alexandria database", "space_group": "Amm2", "cell": {"a": 4.305, "b": 7.745, "c": 9.492}, "sites": [["Mg", "2a", 0, 0, 0], ["Mg", "2b", 0.5, 0, 0.2257], ["Mg", "4d", 0, 0.209, 0.7286], ["Mg", "4e", 0.5, 0.2017, 0.4934], ["Cu", "2a", 0, 0, 0.4107], ["Si", "2b", 0.5, 0, 0.802]]}}, "values": {"formation_energy_eV_per_atom": 0.012, "energy_above_hull_meV_per_atom": 124, "cohesive_energy_eV_per_atom": 2.34, "band_gap_eV": 0.0, "states_at_fermi_level_per_eV_per_atom": 0.35, "unenhanced_sommerfeld_coefficient_mJ_per_K2_per_mol_of_atoms": 0.83, "density_g_per_cm3": 2.53, "volume_Å3_per_atom": 19.52, "magnetic_order": "none", "dimensions_of_bonding": 3, "is_polar": true, "nearest_neighbours_Å": {"Mg–Cu": 2.74, "Mg–Si": 2.75}, "neighbours": {"Mg1": "2 Si at 2.82 Å and 10 Mg (2 at 3.02, 2 at 3.03 and 6 at 3.15 Å)", "Mg2": "2 Cu at 2.74 Å and 10 Mg at 2.96 to 3.22 Å [distorted cuboctahedron]", "Mg3": "2 Si at 2.75 Å, 2 Cu at 2.83 and 3.45 Å and 9 Mg at 3.03 to 3.35 Å", "Mg4": "2 Cu at 2.74 Å, 2 Si at 2.94 and 3.34 Å and 9 Mg at 2.96 to 3.35 Å", "Cu": "10 Mg (6 at 2.74, 2 at 2.83 and 2 at 3.45 Å)", "Si": "10 Mg (8 at 2.75 to 2.94 and 2 at 3.34 Å) [3 more Mg at 3.95 to 4.03 Å]"}, "lowest_mixture_of_other_formulas": [{"formula": "Mg2Cu", "space_group": "Fddd", "share_of_atoms": 0.375, "formation_energy_eV_per_atom": -0.095, "structure_is_from": "the Materials Project"}, {"formula": "Mg2Si", "space_group": "Fm-3m", "share_of_atoms": 0.375, "formation_energy_eV_per_atom": -0.204, "structure_is_from": "the Materials Project"}, {"formula": "Mg", "share_of_atoms": 0.25}], "energy_above_that_mixture_meV_per_atom": 124}, "notes_on_the_results": {"notes": ["Another structure of this formula, one from the Materials Project in space group P-6m2, lies 13 meV per atom above the crystal.", "No moments survive from a start with parallel spins."]}, "run_times": {"relaxation_and_ground_state": ["The learned potential PET-MAD, first guess at the structure, which DFT may not use (8 atoms): 16 s on 4 vCPUs (AMD EPYC).", "r²SCAN single point, 4 runs (8 atoms): from 14 s (216 k-points, light settings) to 37 s (576 k-points) on 4 vCPUs (Intel Xeon), summing to 97 s.", "r²SCAN relaxation, 2 runs (8 atoms): 19 s (252 k-points, 6 steps) and 26 s (576 k-points, 5 steps) on 16 vCPUs (Intel Xeon).", "r²SCAN single point with band energies (8 atoms, 288 k-points, bands at 247 k-points): 13 s on 16 vCPUs (AMD EPYC).", "Together these used 23 vCPU-minutes."]}}